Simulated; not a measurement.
{"formula": "CaVSb2O8", "space_group": "Cmmm", "property": "Bader charges", "method": {"name": "r²SCAN+U (U = 1 eV on V), with Bader's analysis of the density", "program": "our DFT code", "known_error": "In our tests on over 100 crystals, our DFT code's and VASP's mean charges of an element differed by 0.01 e in the median, and by about 0.3 e at most, in perchlorates, where our DFT code's match a calculation with all the electrons."}, "notes": ["Sites are numbered by element in the order of the structure's list, and are given only where an element's atoms differ by 0.05 e or more.", "A Bader charge is not an oxidation state: in a salt it's usually smaller, and in an alloy it also counts how the atoms share the space.", "Our own script averages the atoms' charges, and gives any maximum of the density on a bond between two like atoms of a non-metal or metalloid to those atoms.", "The values leave out spin–orbit coupling.", "The remaining notes are on the crystal's structure and ground state.", "r²SCAN+U can choose the wrong magnetic order, or give one to a crystal that really has none.", "A U can give moments to a compound with one d electron that really has none, as it does the metal SrVO₃, and VO₂, whose ions really pair."], "structure": {"cell": {"a": 6.561, "b": 6.913, "c": 6.27}, "sites": [["Ca", "2a", 0, 0, 0], ["V", "2d", 0, 0, 0.5], ["Sb", "4l", 0, 0.5, 0.2551], ["O", "4i", 0, 0.3234, 0], ["O", "4j", 0, 0.3031, 0.5], ["O", "8o", 0.2036, 0, 0.2857]], "relaxed_in": "r²SCAN+U (U = 1 eV on V)", "starting_structure": "a calculated one from the Alexandria database"}, "values": {"mean_charges_e": {"Ca": 1.6, "V": 2.27, "Sb": 3.06, "O": -1.25}, "charges_of_unlike_sites_e": {"O1": -1.29, "O2": -1.23, "O3": -1.23}, "mean_basin_volumes_Å3": {"Ca": 10.7, "V": 7.1, "Sb": 9.3, "O": 13.2}}, "ground_state": {"method": "r²SCAN+U", "program": "our DFT code", "energy_above_hull_meV_per_atom": 122, "magnetic_order": "antiferromagnetic"}, "run_times": {"this_property": ["Our DFT code, r²SCAN+U single point with Bader charges (24 atoms, 128 k-points, spin-polarised): 25 s on 16 vCPUs (AMD EPYC)."]}}